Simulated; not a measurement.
{"formula": "Sc3ZrO6", "space_group": "P2_1/m", "property": "orbital make-up of the electronic states", "method": {"name": "r²SCAN, with Löwdin's projections of the states", "program": "our DFT code", "known_error": "In our tests on 61 crystals, our DFT code and VASP agreed within 0.05 eV on a centre and 1 point on a share nine times in ten, but another choice of orbitals often changes a share by 10 to 60% of itself, and typically moves a centre by 0.1 eV, or by 0.3 for an early metal's d and 0.7 for a metal's p."}, "notes": ["Our DFT code projects the states on free atoms' orbitals, made orthogonal by Löwdin's method, and our own script averages over energy, so counts and shares are approximate.", "A shell's centre is the mean energy of the middle 80% of its filled states, over all its element's atoms, and its marks are the means around their 10% and 90% points. Its count includes its share of the bonds, so a formally empty shell has one too.", "What a shell has below the lowest energy that is counted, as in the 2s bands of N, O and F, is left out, so its count can be short.", "Energies are from the Fermi level, and states are counted down to −12 eV. A shell may have gaps between its marks, so its centre is a mean and needn't be a level. Weight in a distant band can pull a mark far out, and the centre too.", "Densities of states are of both spins, and are converged to about 5%, except beside narrow peaks and in dips. Those at the Fermi level are averaged over about 0.1 eV, so beside a steep edge they take in its tail.", "The rest of the states lies in shells that aren't named, such as most elements' outer s, or in no orbital, as between the atoms. Most metals' empty p shells aren't projected on, so their neighbours' counts and shares take in part of that weight.", "The d shell of Sc is wide enough to take in part of the neighbours' states, so its weight in the filled states and at the Fermi level can be too high."], "structure": {"cell": {"a": 8.507, "b": 3.117, "c": 8.731, "beta": 107.01}, "sites": [["Sc", "2e", 0.0669, 0.25, 0.169], ["Sc", "2e", 0.3308, 0.25, 0.9165], ["Sc", "2e", 0.8217, 0.25, 0.4909], ["Zr", "2e", 0.451, 0.25, 0.3085], ["O", "2e", 0.0319, 0.25, 0.3929], ["O", "2e", 0.097, 0.25, 0.9338], ["O", "2e", 0.3848, 0.25, 0.5347], ["O", "2e", 0.5789, 0.25, 0.9077], ["O", "2e", 0.6867, 0.25, 0.2468], ["O", "2e", 0.762, 0.25, 0.7239]], "relaxed_in": "r²SCAN", "starting_structure": "a calculated one from the Alexandria database"}, "values": {"filled_shells": {"Sc 3d": {"electrons_per_atom": 1.2, "centre_eV": -6.48, "lower_mark_eV": -7.9, "upper_mark_eV": -3.6}, "Zr 4d": {"electrons_per_atom": 2.1, "centre_eV": -5.49, "lower_mark_eV": -8.2, "upper_mark_eV": -0.6}, "O 2p": {"electrons_per_atom": 5.0, "centre_eV": -6.2, "lower_mark_eV": -7.8, "upper_mark_eV": -4.8}}, "states_at_the_fermi_level_per_eV_per_atom": 0.061, "mean_states_per_eV_per_atom_in_ranges_from_the_fermi_level": {"−1.5 to 0 eV": 0.065, "−0.3 to 0 eV": 0.059, "0 to 0.3 eV": 0.075, "0 to 1.5 eV": 0.36}, "shares_at_the_fermi_level_percent": {"Zr 4d": 51, "Sc 3d": 35, "O 2p": 11, "the rest": 2}, "states_at_the_fermi_level_per_eV_per_atom_of_its_element": {"Sc 3d": 0.072, "Zr 4d": 0.31, "O 2p": 0.012}}, "ground_state": {"method": "r²SCAN", "program": "our DFT code", "energy_above_hull_meV_per_atom": 70, "magnetic_order": "none"}, "notes_on_the_results": {"notes": ["Within 1.5 eV of the Fermi level the density of states, per eV and atom and averaged over about 0.1 eV, is highest (0.80) at the upper end of that range. Within 1.5 eV of the Fermi level it is lowest (0.033) at the lower end of that range."]}, "run_times": {"this_property": ["Our DFT code, r²SCAN single point with density of states (20 atoms, 275 k-points, 1,344-point k-mesh for the density of states): 43 s on 16 vCPUs (AMD EPYC)."]}}